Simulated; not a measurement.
{"title": "Diffusion of Ge through IrAl, by Al vacancies", "series": ["Ge in intermetallic compounds, on a host atom's site", "Guests in IrAl, on the Al site"], "method": "Plane-wave PAW DFT in our DFT code, in a neutral periodic cell of the ideal crystal, of fixed size, at 0 K, with no zero-point energy or spin–orbit coupling. The learned potential PET-OMat-S 1.0 proposed starting structures, and gives none of the values. r²SCAN relaxed them with quicker settings: a 2×2×2 k-mesh, a smearing of 0.2 eV, coarser grids, larger cores for a host's late metals, and plane waves that fade out around 390 eV. r²SCAN's energies are single points at those structures, on a 5×5×5 mesh (interpolated from a coarser one) with that cutoff at 570 eV and a search for lower electronic and magnetic states, and are extrapolated from a smearing of 0.1 eV to none. PBEsol, RPBE and optB86b-vdW gave single points on the coarse mesh, with spin only where r²SCAN has moments and with those structures stretched to each one's own lattice, and take r²SCAN's correction for the mesh. As a second code, VASP repeated r²SCAN's single points on the coarse mesh, at 600 eV and with its own PAW datasets, and takes the same correction. It's left out where its run seems to have lost the guest's moment, or didn't converge.", "search": "The potential found 8 forms and tried 72 paths between them. r²SCAN then made 9 relaxations, screened the saddles that could matter by single points, and made 2 climbing-image elastic bands, from bent starts. No saddle's vibrations were calculated. The search allows one vacancy, within 5.4 Å of the guest, and at most one host atom on a wrong site, so it leaves out clusters of vacancies. This is diffusion through the perfect lattice, while in a real film grain boundaries are often much faster.", "definitions": "The migration barrier is the highest saddle of the lowest path found on which the guest can travel without end, over the defect's lowest form. The pair has to travel as a whole, so the vacancy must also get round the guest, or leave it and come back. A binding energy is positive where the two attract. The activation energies are the highest saddle over the lone guest on its site, with and without the cost of making the vacancy, and hold at low temperature while few guests are paired. But where a vacancy costs less than the binding energy, most guests on these sites are paired in equilibrium, so the one with equilibrium vacancies counts from the pair, and equals the migration barrier. Clusters aren't allowed for. A guest that prefers another sort of site has to pay that difference too. A removed host atom joins its own pure element (face-centred cubic Ir; face-centred cubic Al), so energies for different sites aren't for one equilibrium. A relaxation volume is by how much the defect would swell a free crystal, and directions are on the conventional cell's three axes.", "known_errors": "Against measurements, the main method's activation energies with equilibrium vacancies, taken at a pure element's chemical potential or midway between the two and not at these records' narrower limits, were 51% off on average (2.25 eV, and at worst 101% too high, for Mo in MoSi₂) for 10 cases in TiC, ZrC, NbC, NiAl, MoSi₂, TiSi₂, CoSi₂ and TiN, and 9 were too high. That misses our mark for the values. The other functionals erred alike. The cell's size and the search's limits explain a part. The rest, which wasn't tested, is probably that real samples are off stoichiometry, and diffuse by clusters of defects or along boundaries. So diffusion in a real film may be many decades faster. The barrier wasn't checked apart from the other terms. In tests, a final mesh 1.6 times as dense moved 9 barriers by 0.01 eV on average (0.4% of their size, and 0.03 eV at most), and 21 vacancies' formation energies by 0.03 eV on average (1.4% of their size, and 0.13 eV at most). Cells of twice the size moved 14 barriers by 0.09 eV on average (3.0% of their size, and 0.39 eV at most), and 12 vacancies' formation energies by 0.07 eV on average (2.3% of their size, and 0.29 eV at most). VASP in our DFT code's place moved 7 barriers by 0.01 eV on average (0.3% of their size, and 0.02 eV at most), and 4 vacancies' formation energies by 0.01 eV on average (0.3% of their size, and 0.02 eV at most). The search can miss a lower path or form. Of 53 routes that a test searched again, twice as hard and with other potentials, 4 ended with a saddle or a resting form over 0.1 eV lower, and 2 with one that much higher, by up to 23% of the barrier. Binding energies are less sure in proportion. The denser mesh moved 7 of them by 0.03 eV on average (9% of their size, and 0.06 eV at most), and the larger cells moved 10 by 0.04 eV (10%, and 0.14 eV at most).", "doubts": ["Some of these results are doubtful; see the notes after them."], "host": {"name": "IrAl", "structure": "CsCl type", "space_group": "Pm-3m (221)", "r²SCAN lattice constants, Å": [2.994, 2.994, 2.994], "r²SCAN bulk modulus, GPa": 250, "supercell": "108 sites, at least 12.7 Å from their images", "formation energy, eV per atom": {"r²SCAN": -1.04, "PBEsol": -0.93, "RPBE": -0.92, "optB86b-vdW": -0.93, "r²SCAN in VASP": -1.04}, "r²SCAN mean Bader charges, e": {"Ir": -2.33, "Al": 2.33}}, "values": {"migration barrier, eV": {"r²SCAN": 2.58, "PBEsol": 2.47, "RPBE": 2.23, "optB86b-vdW": 2.26, "r²SCAN in VASP": 2.56}, "vacancy's formation energy, eV": {"against pure Al": {"r²SCAN": 1.37, "PBEsol": 1.52, "RPBE": 1.24, "optB86b-vdW": 1.32, "r²SCAN in VASP": 1.41}}, "binding energy of the lowest pair, eV": {"r²SCAN": 0.47, "PBEsol": 0.39, "RPBE": 0.37, "optB86b-vdW": 0.37, "r²SCAN in VASP": 0.47}, "activation energy at a fixed concentration of vacancies, eV": {"r²SCAN": 2.11, "PBEsol": 2.08, "RPBE": 1.86, "optB86b-vdW": 1.89, "r²SCAN in VASP": 2.09}, "r²SCAN binding energy of a pair 5.19 Å apart, partly with the quicker settings, eV": 0.12, "the path's highest hop that moves the guest": {"in which": "the guest moves 2.78 Å", "its top over the lowest pair, eV": {"r²SCAN": 1.61, "PBEsol": 1.63, "RPBE": 1.37, "optB86b-vdW": 1.43, "r²SCAN in VASP": 1.6}}, "directions": "That barrier is for travel in all three dimensions.", "agreement": "r²SCAN, PBEsol, RPBE and optB86b-vdW put the migration barrier from 2.23 to 2.58 eV, a spread of 14% of r²SCAN's value."}, "rates": {"about": "Each is log₁₀ of a rate in s⁻¹, as ν exp(−E/kT) with that functional's energy. ν is 7.5 THz, the frequency in a sine-shaped well of the limiting hop's r²SCAN height, length and mass. That leaves out the entropy and the number of equivalent hops, which can add two or more decades, and an error of 0.1 eV is 0.75 decades at 400 °C.", "one pair's passages over the highest saddle": {"100 °C": {"r²SCAN": -21.9, "PBEsol": -20.5, "RPBE": -17.2, "optB86b-vdW": -17.7}, "400 °C": {"r²SCAN": -6.4, "PBEsol": -5.6, "RPBE": -3.8, "optB86b-vdW": -4.1}, "800 °C": {"r²SCAN": 0.8, "PBEsol": 1.3, "RPBE": 2.4, "optB86b-vdW": 2.2}}}, "the lowest form, in r²SCAN": {"form": "The guest is on a site of Al, 0.11 Å from its centre. Empty site: Al (2.9 Å from the guest).", "guest's nearest atoms' distances, Å": {"Ir": [2.53, 2.53, 2.53, 2.53, 2.64, 2.64, 2.64, 2.64], "Al": [3.02, 3.02, 3.02, 3.02, 3.13]}, "guest's Bader charge, e": 0.69, "guest's Bader volume, Å³": 11.1, "guest's moment, μB": 0.0, "relaxation volume, Å³": -5.6, "atoms around the guest (x y z from it, Å)": "Ir -1.37 -1.50 -1.50; Ir -1.37 1.50 -1.50; Ir -1.37 -1.50 1.50; Ir -1.37 1.50 1.50; Ir 1.60 -1.48 1.48; Ir 1.60 1.48 -1.48; Ir 1.60 1.48 1.48; Ir 1.60 -1.48 -1.48; Al 0.10 -3.02 0.00; Al 0.10 0.00 3.02; Al 0.10 3.02 0.00; Al 0.10 0.00 -3.02; Al 3.13 0.00 0.00"}, "the highest saddle, in r²SCAN": {"on a hop in which": "an atom of Al moves 2.87 Å", "that atom's nearest atoms' distances, Å": {"Ir": [2.3, 2.3, 2.32, 2.32]}, "guest's nearest atoms' distances, Å": {"Ir": [2.54, 2.54, 2.56, 2.56, 2.61, 2.61, 2.64, 2.64], "Al": [3.0, 3.04, 3.06, 3.06, 3.09, 3.29]}, "guest's Bader charge, e": 0.69, "guest's Bader volume, Å³": 11.0, "guest's moment, μB": 0.0, "relaxation volume, Å³": 2.1, "atoms around the guest (x y z from it, Å)": "Ir -1.51 -1.41 -1.48; Ir 1.51 -1.41 -1.48; Ir -1.62 -1.29 1.50; Ir 1.62 -1.29 1.50; Ir 1.48 1.56 -1.48; Ir -1.48 1.56 -1.48; Ir 1.49 1.58 1.50; Ir -1.48 1.59 1.50; Al 0.00 0.05 -3.00; Al 0.00 0.03 3.04; Al 3.05 0.08 -0.02; Al -3.05 0.08 -0.02; Al 0.00 3.09 0.01; Al -0.01 -2.95 1.47"}, "path": {"about": "Energies here are r²SCAN's with the quicker settings, over form A, which is the lowest with the final ones. These hops can be repeated without end, and each round advances the guest by 2.12 Å along [1 0 1] on average.", "forms": {"A": {"energy, eV": 0.0, "form": "The guest is on a site of Al, 0.11 Å from its centre. Empty site: Al (2.9 Å from the guest)."}, "B": {"energy, eV": 0.29, "form": "The guest is on a site of Al, 0.02 Å from its centre. Empty site: Al (4.2 Å from the guest)."}}, "hops": [{"from": "A", "to": "B", "in which": "an atom of Al moves 2.87 Å", "top, eV": 2.58}, {"from": "B", "to": "A", "in which": "an atom of Al moves 2.87 Å", "top, eV": 2.58}, {"from": "A", "to": "A", "in which": "the guest moves 2.78 Å", "top, eV": 1.57}]}, "notes_on_the_results": {"doubts": ["In r²SCAN this ideal crystal would gain by forming vacancies at any chemical potentials, so a real one probably differs from it, and nothing is given for an equilibrium.", "A host atom's hop limits the path, and atoms can take wrong sites well under its top. Cycles with two host atoms on wrong sites weren't tried, so the barrier is an upper bound."]}, "run_times": ["r²SCAN relaxation of the perfect supercell, in our DFT code (108 atoms): 48 s on 16 vCPUs (AMD EPYC).", "r²SCAN single points at the full cutoff, on the fine mesh with a search for lower electronic states, and on the coarse mesh, in our DFT code, 6 runs (107 to 108 atoms): 36 to 43 s each on one H100.", "single points in PBEsol, RPBE, optB86b-vdW, in our DFT code, 4 runs (107 to 108 atoms): 11 to 26 s each on one H100.", "relaxations of a reference crystal or molecule in each functional, in our DFT code, 8 runs (1 to 8 atoms): 6 to 21 s each on 8 vCPUs (AMD EPYC, AMD EPYC 9755, Intel Xeon Platinum 8488C).", "a search for forms and paths with the learned potential PET-OMat-S 1.0, which only proposes structures (107 atoms): 555 s on 8 vCPUs (AMD EPYC).", "a stretch of the search for the lowest path, which is many r²SCAN relaxations and elastic bands, in our DFT code (107 atoms): 54 s on one H100.", "a search for single sites' forms with the learned potential PET-OMat-S 1.0, which only proposes structures, 2 runs (107 to 108 atoms): 34 to 178 s each on 4 vCPUs (Intel Xeon).", "r²SCAN relaxations of one site, in our DFT code, 2 runs (107 to 108 atoms): 67 to 69 s each on 8 vCPUs (AMD EPYC, Intel Xeon 6975P-C)."]}